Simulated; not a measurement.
{"formula": "Y2Ni4IrGa3", "space_group": "P-4m2", "property": "electric field gradients and quadrupole couplings", "method": {"name": "r²SCAN", "program": "our DFT code", "known_error": "These runs use our DFT code's usual PAW data, as the ground state did."}, "notes": ["The gradients are for atoms at rest. Vzz is the tensor's principal value of largest size. A coupling is the size of eQVzz/h, for the isotope's tabulated quadrupole moment Q (Stone, IAEA, INDC(NDS)-0833, 2021). A site's number counts its element's sites in the structure's order.", "Spin–orbit coupling is left out, which can move the gradients at and beside Ir. In our tests it moved some heavy elements' by next to nothing, and Bi's in Bi₂Se₃ by over half.", "The gradients are those of the magnetic state, whose order, uneven filling of the orbitals or slight distortion can give a site a gradient or an asymmetry that the structure's symmetry forbids. Where it makes a site's atoms differ, the largest is given. An NQR line leaves out the hyperfine field of that order, which would split it."], "caution": "The crystal's structure or ground state is in some doubt; see the notes after the results.", "values": {"sites": {"Y": {"Vzz_1e21_V_per_m2": -1.91, "asymmetry": 0.32}, "Ni1": {"Vzz_1e21_V_per_m2": -0.99, "asymmetry": 0.0, "isotope": "61Ni", "quadrupole_coupling_size_MHz": 3.87, "highest_NQR_line_MHz": 1.93}, "Ni2": {"Vzz_1e21_V_per_m2": -1.41, "asymmetry": 0.0, "isotope": "61Ni", "quadrupole_coupling_size_MHz": 5.51, "highest_NQR_line_MHz": 2.75}, "Ni3": {"Vzz_1e21_V_per_m2": 1.89, "asymmetry": 0.07, "isotope": "61Ni", "quadrupole_coupling_size_MHz": 7.42, "highest_NQR_line_MHz": 3.71}, "Ir": {"Vzz_1e21_V_per_m2": -10.6, "asymmetry": 0.0, "Vzz_axis": "along c", "isotope": "191Ir", "quadrupole_coupling_size_MHz": 209, "highest_NQR_line_MHz": 105}, "Ga1": {"Vzz_1e21_V_per_m2": -0.69, "asymmetry": 0.0, "isotope": "69Ga", "quadrupole_coupling_size_MHz": 2.85, "highest_NQR_line_MHz": 1.42}, "Ga2": {"Vzz_1e21_V_per_m2": -2.92, "asymmetry": 0.0, "isotope": "69Ga", "quadrupole_coupling_size_MHz": 12.1, "highest_NQR_line_MHz": 6.04}}}, "structure": {"cell": {"a": 3.912, "c": 10.349}, "sites": [["Y", "2g", 0, 0.5, 0.2535], ["Ni", "1a", 0, 0, 0], ["Ni", "1b", 0.5, 0.5, 0], ["Ni", "2g", 0, 0.5, 0.6425], ["Ir", "1c", 0.5, 0.5, 0.5], ["Ga", "1d", 0, 0, 0.5], ["Ga", "2g", 0, 0.5, 0.8711]], "relaxed_in": "r²SCAN", "starting_structure": "a calculated one from the Alexandria database"}, "ground_state": {"method": "r²SCAN", "program": "our DFT code", "energy_above_hull_meV_per_atom": 92, "magnetic_order": "ferromagnetic", "kind_of_order_is_decided_in_this_method": false}, "notes_on_the_results": {"notes": ["By Löwdin's projections in our DFT code, Ir's d orbitals hold 8.11 electrons, and dxy + dx²−y² − (dxz + dyz)/2 − dz² is −0.10, with z along the axis of Vzz. These counts move charge from anions to cations, so they compare only between sites with like neighbours, and to about 0.03 electron. A positive imbalance makes Vzz more positive, but uneven p orbitals, which aren't counted, often outweigh it.", "The gradient at Ir is less sure than the known error says.", "The gradient at Ni1, Ni2 and Ni3 is less sure than the known error says. In our repeats of gradients over 0.3 × 10²¹ V/m² that passed our other checks, our DFT code's and VASP's sizes differed by over a quarter at 17 of 48 sites of Ni, against 4% of the sites of most other elements.", "At Y, Ni1, Ni2, Ni3, Ga1 and Ga2, a coarser mesh of k-points may change the gradient by up to a quarter, or by 0.04 × 10²¹ V/m² where it is small.", "The remaining notes are on the crystal's structure and ground state.", "The magnetic order is undecided, since the lowest states are too close to rank with confidence. DFT often gives a metal weak moments that the real one lacks, so this one's may not be real."]}, "run_times": {"this_property": ["Our DFT code, r²SCAN single point with electric field gradients (10 atoms, 2,560 k-points, spin-polarised): 2.1 min on 16 vCPUs (Intel Xeon).", "Our DFT code, r²SCAN single point with electric field gradients on a coarser k-mesh as a check (10 atoms, 1,152 k-points, spin-polarised): 8.5 min on 4 vCPUs (Intel Xeon).", "Our DFT code, r²SCAN single point (10 atoms, 648 k-points, spin-polarised): 2.0 min on 16 vCPUs (Intel Xeon).", "Together these used 99 vCPU-minutes."]}}